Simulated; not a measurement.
{"formula": "Sc4AuC2Sb", "space_group": "P-6m2", "property": "Mössbauer parameters", "of": {"nucleus": "197Au"}, "method": {"name": "r²SCAN", "program": "dft", "known_error": "Those of linear gold(I) were 11 to 38% too small, and those of square-planar gold(III) up to 1.9 mm/s off, most of all where the measured one is near zero. These runs use the DFT code's usual PAW data, as the ground state did."}, "notes": ["The hyperfine field rests on the calculated magnetic order, leaves out its orbital and dipolar parts, which can be as large, and isn't given as a value. It has hardly been tested at this nucleus, and may be several times off.", "Spin–orbit coupling is left out, which can move the gradients at and beside Au and Sb. In our tests it moved some heavy elements' by next to nothing, and Bi's in Bi₂Se₃ by over half.", "The gradients are those of the magnetic state, whose order, uneven filling of the orbitals or slight distortion can give a site a gradient or an asymmetry that the structure's symmetry forbids.", "The line was fitted to shifts from −1.47 to +2.45 mm/s, so one outside that range may be further off.", "The remaining notes are on the crystal's structure and ground state.", "r²SCAN can give a metal moments that are too large, or that the real one lacks, and can choose the wrong order."], "caution": "Some of these results are doubtful; see the notes after them.", "values": {"sites": {"Au": {"isomer_shift_mm_per_s": null, "quadrupole_splitting_mm_per_s": 0.14, "contact_hyperfine_field_T": null}}}, "structure": {"cell": {"a": 3.409, "c": 13.816}, "sites": [["Sc", "2g", 0, 0, 0.3276], ["Sc", "2h", "1/3", "2/3", 0.1537], ["Au", "1a", 0, 0, 0], ["C", "2i", "2/3", "1/3", 0.2428], ["Sb", "1d", "1/3", "2/3", 0.5]], "relaxed_in": "r²SCAN", "starting_structure": "a calculated one from the Open Quantum Materials Database"}, "ground_state": {"method": "r²SCAN", "program": "dft", "energy_above_hull_meV_per_atom": 34, "magnetic_order": "ferromagnetic", "kind_of_order_is_decided_in_this_method": false}, "notes_on_the_results": {"notes": ["The parameters are for atoms at rest. Velocities are for the γ ray of 77.3 keV. The splitting has the sign of eQVzz, for the ground level's tabulated quadrupole moment Q of +547 mb (Stone, IAEA, INDC(NDS)-0833, 2021).", "At Au the isomer shift comes out as +7.56 mm/s.", "At Au, a coarser mesh of k-points changes the quadrupole splitting by 0.05 mm/s.", "So its gradient, in 10²¹ V/m², isn't given as a value: Vzz = +1.30 along c and η = 0.", "At Au the calculation gives a contact hyperfine field of −30.6 T, counted as positive along the crystal's net spin moment.", "By Löwdin's projections in the DFT code, Au's d orbitals hold 9.68 electrons, and dxy + dx²−y² − (dxz + dyz)/2 − dz² is +0.05, with z along the axis of Vzz. These counts move charge from anions to cations, so they compare only between sites with like neighbours, and to about 0.03 electron. A positive imbalance makes Vzz more positive, but uneven p orbitals, which aren't counted, often outweigh it.", "The isomer shift is against a source in Pt, from the density at the nucleus by a straight line that is fitted to the measured shifts of 12 sites. It misses those by nearly a fifth of their range, so the shift isn't given as a value.", "The remaining notes are on the crystal's structure and ground state.", "The magnetic order is undecided, since a rougher run with opposed spins, which are slight within the atomic spheres, ended near or below parallel spins and wasn't followed up."]}, "run_times": {"this_property": ["r²SCAN single point with electric field gradients (8 atoms, 3,456 k-points, spin-polarised): 5.0 min on 4 vCPUs (Intel Xeon).", "r²SCAN single point with electric field gradients on a coarser k-mesh as a check (8 atoms, 1,805 k-points, spin-polarised): 5.9 min on 4 vCPUs (Intel Xeon).", "r²SCAN single point (8 atoms, 900 k-points, spin-polarised): 80 s on 4 vCPUs (AMD EPYC).", "Together these used 49 vCPU-minutes."]}}